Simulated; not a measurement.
{"material": "amorphous SiO₂/largely crystalline HfO₂ with an oxide layer of 50% Ba and 50% Sc", "family": "dipole layers between amorphous silica and largely crystalline hafnia", "design": {"dopant": "Sc", "codopant": "Ba", "share": 50}, "added_cations_1e14_per_cm2": {"Ba": 3.63, "Sc": 3.63}, "method": "Learned potentials made this structure. NEP89 quenched the two films, and PET-MAD relaxed them, and then, with every mass set to 25 u, melted the middle of the stack at 5000 K, held it at 3200 K for 4.5 ps, cooled it to 1400 K in 9 ps and then to 100 K, and relaxed it. r²SCAN at 500 eV (PAW, Γ point, dipole correction) then relaxed it for up to 12 steps, towards 0.12 eV/Å. Atoms tagged 0 stayed where the potentials put them, and those tagged 2 moved as one body. The undoped stacks' and crystalline oxides' values were calculated beforehand in the DFT code, with the same PAW files. A threshold shift is the vacuum step of a blank, which is the same stack with a layer of HfO₂, less this stack's.", "check_against_measurements": "This method missed its check: for six elements, differences between mean shifts were 0.32 V off, where 0.25 was allowed and predicting no change gives 0.44. That supports a large change's direction, and not its size. The other quantities are unchecked. No measured shift was compared for Ba. Measured with Sc alone, in other stacks: −0.05 V for a whole film of its oxide, with fixed charge taken out (Adachi et al., ECS Transactions 11(4), 157, 2007).", "limits": "There is no silicon channel, gate metal or fixed charge, and the layer was put at the interface by hand. The potentials have no explicit long-range electrostatics. PET-MAD's energies favour large dipoles more than r²SCAN's do, so it probably exaggerates differences between layers. The slab's free faces can set its gap. The melt's height is fixed by an assumed volume for each oxide, which the added thickness mostly repeats.", "note": "This is one small glass. Its step scatters from glass to glass by 0.6 to 1.2 V, depending on the layer, so only the mean of many is a prediction. A state's shares are as the DFT code divides it among the atoms, and another division would give other shares.", "zero_of_the_shifts": "The blank only adds HfO₂ to HfO₂, which should shift nothing, yet its vacuum step lies 0.26 ± 0.05 V from that of the stack with no layer, for an unknown cause. So the zero of these shifts is unsure by about that much, and those from the blank were mostly more negative than the measured ones.", "threshold_shift_of_all_cells_V": {"mean": -0.88, "standard_error": 0.081, "cells": 128, "mean_from_the_stack_with_no_layer": -0.615}, "r2SCAN": {"vacuum_step_hafnia_less_silica_eV": -0.956, "slab_gap_eV": 4.427, "highest_filled_state_shares": {"O": 0.95, "Si": 0.0, "Hf": 0.04, "Sc": 0.0, "Ba": 0.0}, "lowest_empty_state_shares": {"O": 0.41, "Si": 0.01, "Hf": 0.56, "Sc": 0.02, "Ba": 0.0}, "threshold_shift_V": -0.67, "largest_force_left_eV_per_angstrom": 0.056, "dopants": {"Ba": {"effective_coordination_number": 5.93, "oxygen_bond_angstrom": 2.735, "share_of_its_oxygens_on_Si": 0.64, "share_of_its_oxygens_on_Hf": 0.5}, "Sc": {"effective_coordination_number": 4.58, "oxygen_bond_angstrom": 2.042, "share_of_its_oxygens_on_Si": 0.31, "share_of_its_oxygens_on_Hf": 0.62}}, "Si_O_Si_bridges": 41, "oxygens_on_one_Si": 14, "O_O_bonds": 0}, "structure_from_the_learned_potentials": {"cell_angstrom": [10.5, 10.5, 29.0], "elements": "O Si O O O O O O O O O O O Si Si Si O O Si Si O O O O Si Si O Si Si O Si O Si O O O O Si O Si Si O O O Si O O O O O Si O O O O O O O Si O Si O Si O O Si Si Si Si O O O O Hf O O O Hf O O O Hf O O Hf O O Hf Hf O O Hf O O O O Hf O O O O Hf Hf O Hf O Hf Hf O Hf O O O Hf O O Hf O O Hf O O O Hf Hf O Hf O O O O Hf Hf O O Hf O O O O O Hf O O Sc Sc O O O O Sc Sc O Ba O Ba O O Ba Ba O O", "tags": "100110001110111100110010000011100110110001111101011010011110000111001100121121222111221122211111122121222221211212221121221121112212211221112221111111111111111111", "positions_angstrom": [[8.181, 8.384, 12.651], [8.002, 7.991, 5.986], [7.133, 3.147, 7.357], [8.069, 6.337, 9.268], [10.156, 2.538, 12.358], [8.863, 3.274, 5.449], [6.727, 7.056, 5.599], [1.797, 2.548, 8.436], [1.182, 6.243, 10.397], [1.383, 5.354, 13.007], [3.172, 8.062, 9.81], [3.029, 1.208, 6.522], [9.978, 10.227, 12.147], [4.553, 0.653, 11.284], [9.404, 3.651, 11.436], [6.034, 0.919, 16.809], [7.755, 9.486, 5.324], [6.931, 1.698, 5.1], [4.849, 6.175, 11.834], [5.67, 7.334, 16.443], [6.109, 5.636, 7.732], [7.339, 0.576, 7.46], [10.134, 3.595, 9.997], [2.779, 5.827, 8.337], [5.842, 5.8, 6.145], [6.678, 1.872, 8.227], [9.803, 2.257, 7.904], [6.895, 0.259, 5.901], [3.932, 9.488, 9.654], [3.212, 3.087, 14.347], [0.525, 6.09, 11.866], [10.271, 7.116, 8.117], [10.006, 3.238, 6.586], [7.074, 8.117, 16.127], [6.259, 4.202, 9.809], [5.298, 10.439, 5.904], [3.575, 5.674, 10.92], [6.595, 2.931, 10.721], [10.113, 4.796, 7.032], [2.876, 5.554, 6.738], [8.895, 7.682, 8.775], [7.261, 1.846, 9.712], [7.815, 3.367, 11.701], [5.312, 9.833, 10.564], [9.445, 8.707, 11.745], [1.582, 1.076, 12.96], [8.03, 8.326, 7.57], [6.847, 3.54, 15.041], [1.516, 6.285, 6.152], [4.38, 0.385, 12.851], [0.377, 1.086, 11.914], [4.183, 9.732, 8.069], [5.289, 2.126, 11.257], [0.881, 2.665, 5.937], [4.234, 6.1, 6.014], [9.232, 8.565, 10.109], [5.906, 7.09, 18.051], [3.21, 0.328, 10.362], [2.697, 6.471, 9.827], [3.01, 3.944, 6.544], [10.464, 6.344, 6.693], [6.355, 4.455, 5.329], [4.367, 0.51, 7.107], [9.607, 5.204, 11.907], [0.492, 1.196, 10.279], [6.561, 5.731, 9.314], [2.219, 2.569, 6.856], [7.271, 3.165, 5.744], [0.338, 2.366, 9.163], [5.888, 6.563, 10.557], [9.401, 7.14, 5.687], [5.075, 1.674, 8.01], [7.442, 7.397, 20.188], [9.192, 10.079, 23.472], [3.975, 10.16, 19.279], [9.288, 2.091, 17.973], [5.692, 8.616, 22.079], [8.943, 5.856, 19.814], [2.192, 0.839, 21.892], [2.192, 3.364, 22.081], [7.442, 0.873, 23.848], [7.528, 8.602, 18.353], [1.76, 9.729, 18.031], [9.154, 7.214, 18.266], [7.441, 7.497, 22.369], [3.94, 6.123, 23.84], [5.609, 1.953, 18.051], [3.814, 3.226, 18.431], [2.192, 10.081, 23.474], [3.943, 8.931, 23.9], [9.19, 0.833, 21.889], [5.724, 0.706, 19.753], [7.45, 1.922, 20.27], [8.945, 4.943, 16.146], [9.225, 9.762, 18.074], [10.117, 4.808, 18.637], [8.539, 2.96, 16.177], [3.942, 0.873, 23.844], [2.192, 8.614, 22.081], [3.923, 7.236, 20.247], [5.692, 6.09, 21.887], [2.351, 6.069, 19.722], [3.942, 2.248, 22.373], [9.192, 3.359, 22.084], [5.692, 4.832, 23.469], [7.439, 3.683, 23.899], [3.94, 7.5, 22.37], [0.031, 5.997, 16.837], [7.441, 8.931, 23.896], [5.013, 4.174, 14.862], [3.986, 2.013, 20.238], [0.443, 3.68, 23.899], [1.595, 6.949, 18.066], [5.693, 10.082, 23.472], [9.193, 8.61, 22.081], [0.439, 6.121, 23.849], [9.079, 0.797, 19.693], [0.364, 9.994, 20.114], [9.195, 6.083, 21.888], [2.206, 0.522, 19.722], [2.186, 6.088, 21.89], [3.942, 3.682, 23.898], [2.084, 4.291, 18.839], [0.33, 8.541, 18.725], [0.441, 7.494, 22.374], [4.33, 3.958, 16.7], [5.728, 6.07, 19.814], [4.332, 8.227, 16.228], [0.442, 8.93, 23.9], [7.441, 6.124, 23.84], [4.737, 0.737, 15.839], [2.191, 4.832, 23.472], [7.441, 2.246, 22.374], [0.477, 7.124, 20.286], [4.282, 4.79, 19.599], [0.442, 2.245, 22.373], [5.692, 3.365, 22.078], [5.505, 6.092, 15.422], [7.296, 4.851, 19.621], [0.389, 2.039, 20.204], [5.694, 0.839, 21.892], [9.192, 4.831, 23.472], [0.44, 0.871, 23.844], [0.029, 7.676, 15.835], [0.556, 3.03, 18.519], [3.522, 9.866, 17.036], [7.441, 1.144, 16.077], [1.354, 5.004, 15.753], [0.125, 7.634, 12.27], [6.083, 10.061, 17.75], [1.264, 3.725, 14.313], [3.155, 1.036, 14.258], [2.272, 1.824, 18.142], [10.214, 10.231, 15.506], [2.356, 10.101, 15.374], [2.43, 7.376, 14.543], [7.417, 9.967, 19.863], [4.524, 7.466, 12.734], [6.078, 9.225, 13.716], [7.91, 6.04, 14.056], [10.181, 2.572, 15.207], [5.342, 4.989, 12.859]]}, "structure_after_r2SCAN": {"cell_angstrom": [10.5, 10.5, 29.0], "elements": "O Si O O O O O O O O O O O Si Si Si O O Si Si O O O O Si Si O Si Si O Si O Si O O O O Si O Si Si O O O Si O O O O O Si O O O O O O O Si O Si O Si O O Si Si Si Si O O O O Hf O O O Hf O O O Hf O O Hf O O Hf Hf O O Hf O O O O Hf O O O O Hf Hf O Hf O Hf Hf O Hf O O O Hf O O Hf O O Hf O O O Hf Hf O Hf O O O O Hf Hf O O Hf O O O O O Hf O O Sc Sc O O O O Sc Sc O Ba O Ba O O Ba Ba O O", "tags": "100110001110111100110010000011100110110001111101011010011110000111001100121121222111221122211111122121222221211212221121221121112212211221112221111111111111111111", "positions_angstrom": [[8.126, 8.405, 12.53], [8.002, 7.991, 5.986], [7.133, 3.147, 7.357], [8.085, 6.343, 9.28], [10.15, 2.587, 12.298], [8.863, 3.274, 5.449], [6.727, 7.056, 5.599], [1.797, 2.548, 8.436], [1.151, 6.296, 10.332], [1.364, 5.401, 12.9], [3.123, 8.106, 9.799], [3.029, 1.208, 6.522], [9.91, 10.274, 12.119], [4.511, 0.725, 11.199], [9.394, 3.696, 11.379], [6.058, 0.954, 16.546], [7.755, 9.486, 5.324], [6.931, 1.698, 5.1], [4.85, 6.248, 11.731], [5.686, 7.362, 16.183], [6.109, 5.636, 7.732], [7.339, 0.576, 7.46], [10.147, 3.63, 9.955], [2.779, 5.827, 8.337], [5.842, 5.8, 6.145], [6.678, 1.872, 8.227], [9.803, 2.257, 7.904], [6.895, 0.259, 5.901], [3.902, 9.517, 9.642], [3.203, 3.132, 14.145], [0.49, 6.147, 11.794], [10.271, 7.116, 8.117], [10.006, 3.238, 6.586], [7.098, 8.124, 15.862], [6.274, 4.256, 9.803], [5.298, 10.439, 5.904], [3.551, 5.716, 10.882], [6.583, 2.982, 10.704], [10.113, 4.796, 7.032], [2.876, 5.554, 6.738], [8.895, 7.682, 8.775], [7.254, 1.878, 9.71], [7.817, 3.391, 11.675], [5.286, 9.894, 10.521], [9.414, 8.751, 11.683], [1.543, 1.092, 12.885], [8.03, 8.326, 7.57], [6.827, 3.522, 14.817], [1.516, 6.285, 6.152], [4.341, 0.447, 12.752], [0.33, 1.115, 11.867], [4.183, 9.732, 8.069], [5.246, 2.193, 11.177], [0.881, 2.665, 5.937], [4.234, 6.1, 6.014], [9.236, 8.627, 10.05], [5.909, 7.132, 17.782], [3.17, 0.377, 10.289], [2.671, 6.511, 9.799], [3.01, 3.944, 6.544], [10.464, 6.344, 6.693], [6.355, 4.455, 5.329], [4.367, 0.51, 7.107], [9.579, 5.255, 11.822], [0.448, 1.195, 10.239], [6.566, 5.77, 9.289], [2.219, 2.569, 6.856], [7.271, 3.165, 5.744], [0.337, 2.382, 9.148], [5.84, 6.661, 10.437], [9.401, 7.14, 5.687], [5.075, 1.674, 8.01], [7.448, 7.435, 19.892], [9.2, 10.12, 23.167], [3.988, 10.206, 19.015], [9.265, 2.134, 17.72], [5.7, 8.657, 21.774], [8.946, 5.884, 19.522], [2.2, 0.88, 21.587], [2.2, 3.405, 21.776], [7.45, 0.914, 23.543], [7.544, 8.629, 18.069], [1.794, 9.738, 17.803], [9.16, 7.238, 17.975], [7.449, 7.538, 22.064], [3.948, 6.164, 23.535], [5.662, 1.998, 17.775], [3.815, 3.257, 18.176], [2.2, 10.122, 23.169], [3.951, 8.972, 23.595], [9.198, 0.874, 21.584], [5.743, 0.743, 19.471], [7.463, 1.962, 19.972], [8.939, 4.935, 15.892], [9.243, 9.793, 17.798], [10.136, 4.831, 18.381], [8.53, 2.963, 15.941], [3.95, 0.914, 23.539], [2.2, 8.655, 21.776], [3.928, 7.277, 19.941], [5.7, 6.131, 21.582], [2.363, 6.103, 19.429], [3.95, 2.289, 22.068], [9.2, 3.4, 21.779], [5.7, 4.873, 23.164], [7.447, 3.724, 23.594], [3.948, 7.54, 22.066], [0.007, 6.027, 16.582], [7.449, 8.972, 23.59], [5.013, 4.184, 14.641], [3.992, 2.051, 19.942], [0.451, 3.721, 23.594], [1.6, 6.978, 17.771], [5.701, 10.123, 23.167], [9.201, 8.651, 21.776], [0.447, 6.162, 23.544], [9.087, 0.838, 19.405], [0.367, 10.024, 19.853], [9.203, 6.124, 21.583], [2.193, 0.566, 19.435], [2.194, 6.128, 21.585], [3.95, 3.723, 23.593], [2.09, 4.298, 18.605], [0.342, 8.578, 18.466], [0.449, 7.535, 22.069], [4.349, 4.009, 16.473], [5.735, 6.094, 19.523], [4.38, 8.286, 15.957], [0.45, 8.971, 23.595], [7.449, 6.165, 23.535], [4.743, 0.8, 15.602], [2.199, 4.872, 23.167], [7.449, 2.287, 22.069], [0.486, 7.158, 19.992], [4.288, 4.827, 19.322], [0.45, 2.286, 22.068], [5.7, 3.406, 21.773], [5.5, 6.098, 15.207], [7.304, 4.891, 19.303], [0.419, 2.07, 19.878], [5.702, 0.88, 21.587], [9.2, 4.872, 23.167], [0.448, 0.912, 23.539], [0.006, 7.669, 15.531], [0.582, 3.059, 18.172], [3.578, 9.892, 16.844], [7.46, 1.12, 15.785], [1.35, 4.958, 15.615], [0.098, 7.69, 12.196], [6.07, 10.085, 17.463], [1.257, 3.728, 14.142], [3.139, 1.083, 14.16], [2.29, 1.844, 17.819], [10.242, 10.245, 15.261], [2.371, 10.1, 15.211], [2.456, 7.402, 14.411], [7.422, 10.007, 19.563], [4.547, 7.529, 12.638], [6.085, 9.357, 13.589], [7.868, 6.097, 13.873], [10.213, 2.562, 15.052], [5.401, 5.034, 12.675]]}, "run_times": ["melt and quench of 2 cells with the learned potential PET-MAD, 64 runs (162 atoms): 1,989 to 7,762 s each on 4 vCPUs (AMD EPYC, Intel Xeon).", "r²SCAN relaxation, 128 runs (162 atoms): 109 to 644 s each on 16 vCPUs (AMD EPYC, Intel Xeon).", "HSE06 single point, 4 runs (162 atoms): 524 to 730 s each on 16 vCPUs (AMD EPYC)."]}